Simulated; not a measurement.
{"series": "recombinative desorption, as the cover of the other sites changes (reaction: Cl* + H* → HCl(g); crystal: Si; face: (001)-2×1; at the two atoms of one dimer (Si–Cl and Sn–H))", "what_changes": "the cover of the other sites", "about": "These values are gathered from the members' own records, and the series may have further members that aren't given here. A pair of members is compared in the methods that have both. The methods disagree on it if two put it in opposite orders, each by more than any stated margin, and it's otherwise too close to tell if one is within that margin. Signs are counted likewise. A percentage is null where the mean size is within the margin. Agreement between methods doesn't show that they're right.", "quantities": [{"quantity": "the barrier from the lowest earlier minimum on the surface to the saddle, in eV", "methods_and_checks": [{"for": ["H"], "about": "Plane-wave PAW DFT on slabs in the DFT code, with no zero-point terms. A learned potential proposed the structures, r²SCAN+rVV10 converged them, and any other method is a single point on those. This sort of step missed our check against measurements. Against 6 measured barriers to the desorption of H₂ from Si, Ge and diamond, and of HCl and HBr from Ge, with zero-point terms added and the lowest of our mechanisms for each, r²SCAN+rVV10 was off by 0.33 eV on average (15% of their mean size), and too high in 4. On the same structures the error was 0.34 eV (15%) in HSE06-D3(BJ), 0.43 eV (19%) in rev-vdW-DF2, 0.49 eV (21%) in RPBE. Of 8 differences over 0.3 eV between those cases, r²SCAN+rVV10 had the right sign in 8, and was off by 0.63 eV (39%) on average. Most of the references rest on desorption peaks with an assumed prefactor, and are uncertain by about 15%. The largest misses, on diamond, are each for one mechanism. RPBE has no dispersion term, so can put a state that dispersion binds, as it does a large adsorbed molecule, far too high. The methods' agreement is therefore also counted without it. A value “on a cluster” is a hybrid's on the slab, corrected to the named method on a cluster that is cut from it, and so isn't independent of that hybrid's."}, {"for": ["none"], "about": "Plane-wave PAW DFT on slabs in the DFT code, with no zero-point terms. A learned potential proposed the structures, r²SCAN+rVV10 converged them, and any other method is a single point on those. This sort of step missed our check against measurements. Against 6 measured barriers to the desorption of H₂ from Si, Ge and diamond, and of HCl and HBr from Ge, with zero-point terms added and the lowest of our mechanisms for each, r²SCAN+rVV10 was off by 0.33 eV on average (15% of their mean size), and too high in 4. On the same structures the error was 0.34 eV (15%) in HSE06-D3(BJ), 0.43 eV (19%) in rev-vdW-DF2, 0.49 eV (21%) in RPBE. Of 8 differences over 0.3 eV between those cases, r²SCAN+rVV10 had the right sign in 8, and was off by 0.63 eV (39%) on average. Most of the references rest on desorption peaks with an assumed prefactor, and are uncertain by about 15%. The largest misses, on diamond, are each for one mechanism. RPBE has no dispersion term, so can put a state that dispersion binds, as it does a large adsorbed molecule, far too high. The methods' agreement is therefore also counted without it."}], "members": [{"member": "H", "r²SCAN+rVV10": 2.02, "CCSD(T) on a cluster": 2.15, "HSE06-D3(BJ)": 2.02, "rev-vdW-DF2": 1.76, "RPBE": 1.78, "ωB97M-V on a cluster": 2.2}, {"member": "none", "r²SCAN+rVV10": 1.83, "HSE06-D3(BJ)": 1.87, "rev-vdW-DF2": 1.61, "RPBE": 1.65}], "agreement": {"margin": 0.03, "all methods but CCSD(T) on a cluster and RPBE and ωB97M-V on a cluster": {"on_each_member's_sign": {"agree": 2, "disagree": 0}, "on_each_pair's_order": {"agree": 1, "disagree": 0}}, "all methods": {"on_each_member's_sign": {"agree": 2, "disagree": 0}, "on_each_pair's_order": {"agree": 1, "disagree": 0}}, "HSE06-D3(BJ) against r²SCAN+rVV10": {"on_each_member's_sign": {"agree": 2, "disagree": 0}, "on_each_pair's_order": {"agree": 1, "disagree": 0}, "mean_difference": 0.02, "mean_absolute_difference_as_percent_of_the_mean_size": 1.0, "mean_absolute_difference_in_changes_between_members_as_percent_of_their_mean_size": 21.1}, "rev-vdW-DF2 against r²SCAN+rVV10": {"on_each_member's_sign": {"agree": 2, "disagree": 0}, "on_each_pair's_order": {"agree": 1, "disagree": 0}, "mean_difference": -0.24, "mean_absolute_difference_as_percent_of_the_mean_size": 12.5, "mean_absolute_difference_in_changes_between_members_as_percent_of_their_mean_size": 21.1}, "RPBE against r²SCAN+rVV10": {"on_each_member's_sign": {"agree": 2, "disagree": 0}, "on_each_pair's_order": {"agree": 1, "disagree": 0}, "mean_difference": -0.21, "mean_absolute_difference_as_percent_of_the_mean_size": 10.9, "mean_absolute_difference_in_changes_between_members_as_percent_of_their_mean_size": 31.6}}}, {"quantity": "the largest rise on the whole way from the reactants to the products, any desorption included, in eV", "methods_and_checks": [{"for": ["H"], "about": "Plane-wave PAW DFT on slabs in the DFT code, with no zero-point terms. A learned potential proposed the structures, r²SCAN+rVV10 converged them, and any other method is a single point on those. This sort of step missed our check against measurements. Against 6 measured barriers to the desorption of H₂ from Si, Ge and diamond, and of HCl and HBr from Ge, with zero-point terms added and the lowest of our mechanisms for each, r²SCAN+rVV10 was off by 0.33 eV on average (15% of their mean size), and too high in 4. On the same structures the error was 0.34 eV (15%) in HSE06-D3(BJ), 0.43 eV (19%) in rev-vdW-DF2, 0.49 eV (21%) in RPBE. Of 8 differences over 0.3 eV between those cases, r²SCAN+rVV10 had the right sign in 8, and was off by 0.63 eV (39%) on average. Most of the references rest on desorption peaks with an assumed prefactor, and are uncertain by about 15%. The largest misses, on diamond, are each for one mechanism. RPBE has no dispersion term, so can put a state that dispersion binds, as it does a large adsorbed molecule, far too high. The methods' agreement is therefore also counted without it. A value “on a cluster” is a hybrid's on the slab, corrected to the named method on a cluster that is cut from it, and so isn't independent of that hybrid's."}, {"for": ["none"], "about": "Plane-wave PAW DFT on slabs in the DFT code, with no zero-point terms. A learned potential proposed the structures, r²SCAN+rVV10 converged them, and any other method is a single point on those. This sort of step missed our check against measurements. Against 6 measured barriers to the desorption of H₂ from Si, Ge and diamond, and of HCl and HBr from Ge, with zero-point terms added and the lowest of our mechanisms for each, r²SCAN+rVV10 was off by 0.33 eV on average (15% of their mean size), and too high in 4. On the same structures the error was 0.34 eV (15%) in HSE06-D3(BJ), 0.43 eV (19%) in rev-vdW-DF2, 0.49 eV (21%) in RPBE. Of 8 differences over 0.3 eV between those cases, r²SCAN+rVV10 had the right sign in 8, and was off by 0.63 eV (39%) on average. Most of the references rest on desorption peaks with an assumed prefactor, and are uncertain by about 15%. The largest misses, on diamond, are each for one mechanism. RPBE has no dispersion term, so can put a state that dispersion binds, as it does a large adsorbed molecule, far too high. The methods' agreement is therefore also counted without it."}], "members": [{"member": "H", "r²SCAN+rVV10": 2.33, "CCSD(T) on a cluster": 2.27, "HSE06-D3(BJ)": 2.29, "rev-vdW-DF2": 2.01, "RPBE": 1.78, "ωB97M-V on a cluster": 2.42}, {"member": "none", "r²SCAN+rVV10": 2.1, "HSE06-D3(BJ)": 2.04, "rev-vdW-DF2": 1.79, "RPBE": 1.65}], "agreement": {"margin": 0.03, "all methods but CCSD(T) on a cluster and RPBE and ωB97M-V on a cluster": {"on_each_member's_sign": {"agree": 2, "disagree": 0}, "on_each_pair's_order": {"agree": 1, "disagree": 0}}, "all methods": {"on_each_member's_sign": {"agree": 2, "disagree": 0}, "on_each_pair's_order": {"agree": 1, "disagree": 0}}, "HSE06-D3(BJ) against r²SCAN+rVV10": {"on_each_member's_sign": {"agree": 2, "disagree": 0}, "on_each_pair's_order": {"agree": 1, "disagree": 0}, "mean_difference": -0.05, "mean_absolute_difference_as_percent_of_the_mean_size": 2.3, "mean_absolute_difference_in_changes_between_members_as_percent_of_their_mean_size": 8.7}, "rev-vdW-DF2 against r²SCAN+rVV10": {"on_each_member's_sign": {"agree": 2, "disagree": 0}, "on_each_pair's_order": {"agree": 1, "disagree": 0}, "mean_difference": -0.315, "mean_absolute_difference_as_percent_of_the_mean_size": 14.2, "mean_absolute_difference_in_changes_between_members_as_percent_of_their_mean_size": 4.3}, "RPBE against r²SCAN+rVV10": {"on_each_member's_sign": {"agree": 2, "disagree": 0}, "on_each_pair's_order": {"agree": 1, "disagree": 0}, "mean_difference": -0.5, "mean_absolute_difference_as_percent_of_the_mean_size": 22.6, "mean_absolute_difference_in_changes_between_members_as_percent_of_their_mean_size": 43.5}}}, {"quantity": "the reaction energy, in eV", "methods_and_checks": [{"for": ["H"], "about": "Plane-wave PAW DFT on slabs in the DFT code, with no zero-point terms. A learned potential proposed the structures, r²SCAN+rVV10 converged them, and any other method is a single point on those. This sort of step missed our check against measurements. Against 6 measured barriers to the desorption of H₂ from Si, Ge and diamond, and of HCl and HBr from Ge, with zero-point terms added and the lowest of our mechanisms for each, r²SCAN+rVV10 was off by 0.33 eV on average (15% of their mean size), and too high in 4. On the same structures the error was 0.34 eV (15%) in HSE06-D3(BJ), 0.43 eV (19%) in rev-vdW-DF2, 0.49 eV (21%) in RPBE. Of 8 differences over 0.3 eV between those cases, r²SCAN+rVV10 had the right sign in 8, and was off by 0.63 eV (39%) on average. Most of the references rest on desorption peaks with an assumed prefactor, and are uncertain by about 15%. The largest misses, on diamond, are each for one mechanism. RPBE has no dispersion term, so can put a state that dispersion binds, as it does a large adsorbed molecule, far too high. The methods' agreement is therefore also counted without it. A value “on a cluster” is a hybrid's on the slab, corrected to the named method on a cluster that is cut from it, and so isn't independent of that hybrid's."}, {"for": ["none"], "about": "Plane-wave PAW DFT on slabs in the DFT code, with no zero-point terms. A learned potential proposed the structures, r²SCAN+rVV10 converged them, and any other method is a single point on those. This sort of step missed our check against measurements. Against 6 measured barriers to the desorption of H₂ from Si, Ge and diamond, and of HCl and HBr from Ge, with zero-point terms added and the lowest of our mechanisms for each, r²SCAN+rVV10 was off by 0.33 eV on average (15% of their mean size), and too high in 4. On the same structures the error was 0.34 eV (15%) in HSE06-D3(BJ), 0.43 eV (19%) in rev-vdW-DF2, 0.49 eV (21%) in RPBE. Of 8 differences over 0.3 eV between those cases, r²SCAN+rVV10 had the right sign in 8, and was off by 0.63 eV (39%) on average. Most of the references rest on desorption peaks with an assumed prefactor, and are uncertain by about 15%. The largest misses, on diamond, are each for one mechanism. RPBE has no dispersion term, so can put a state that dispersion binds, as it does a large adsorbed molecule, far too high. The methods' agreement is therefore also counted without it."}], "members": [{"member": "H", "r²SCAN+rVV10": 2.33, "CCSD(T) on a cluster": 2.27, "HSE06-D3(BJ)": 2.29, "rev-vdW-DF2": 2.01, "RPBE": 1.67, "ωB97M-V on a cluster": 2.42}, {"member": "none", "r²SCAN+rVV10": 2.1, "HSE06-D3(BJ)": 2.04, "rev-vdW-DF2": 1.79, "RPBE": 1.44}], "agreement": {"margin": 0.03, "all methods but CCSD(T) on a cluster and RPBE and ωB97M-V on a cluster": {"on_each_member's_sign": {"agree": 2, "disagree": 0}, "on_each_pair's_order": {"agree": 1, "disagree": 0}}, "all methods": {"on_each_member's_sign": {"agree": 2, "disagree": 0}, "on_each_pair's_order": {"agree": 1, "disagree": 0}}, "HSE06-D3(BJ) against r²SCAN+rVV10": {"on_each_member's_sign": {"agree": 2, "disagree": 0}, "on_each_pair's_order": {"agree": 1, "disagree": 0}, "mean_difference": -0.05, "mean_absolute_difference_as_percent_of_the_mean_size": 2.3, "mean_absolute_difference_in_changes_between_members_as_percent_of_their_mean_size": 8.7}, "rev-vdW-DF2 against r²SCAN+rVV10": {"on_each_member's_sign": {"agree": 2, "disagree": 0}, "on_each_pair's_order": {"agree": 1, "disagree": 0}, "mean_difference": -0.315, "mean_absolute_difference_as_percent_of_the_mean_size": 14.2, "mean_absolute_difference_in_changes_between_members_as_percent_of_their_mean_size": 4.3}, "RPBE against r²SCAN+rVV10": {"on_each_member's_sign": {"agree": 2, "disagree": 0}, "on_each_pair's_order": {"agree": 1, "disagree": 0}, "mean_difference": -0.66, "mean_absolute_difference_as_percent_of_the_mean_size": 29.8, "mean_absolute_difference_in_changes_between_members_as_percent_of_their_mean_size": 0.0}}}]}